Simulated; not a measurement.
{"formula": "Ga3O3(PO4)", "space_group": "R3m", "property": "electric field gradients and quadrupole couplings", "method": {"name": "r²SCAN", "program": "dft", "known_error": "In our tests on 74 crystals, 83 quadrupole couplings of various elements lay typically 10% from the measured ones, and within 25% four times in five, though small ones can be far off."}, "notes": ["The gradients are for atoms at rest. Vzz is the tensor's principal value of largest size. A coupling is the size of eQVzz/h, for the isotope's tabulated quadrupole moment Q (Stone, IAEA, INDC(NDS)-0833, 2021). A site's number counts its element's sites in the structure's order.", "The remaining notes are on the crystal's structure and ground state.", "The gap in r²SCAN is typically 20 to 30% too narrow, by our tests."], "values": {"sites": {"Ga": {"Vzz_1e21_V_per_m2": -5.85, "asymmetry": 0.23, "Vzz_axis": "towards a neighbouring O", "isotope": "69Ga", "quadrupole_coupling_size_MHz": 24.2, "highest_NQR_line_MHz": 12.2}, "P": {"Vzz_1e21_V_per_m2": 2.24, "asymmetry": 0.0}, "O1": {"Vzz_1e21_V_per_m2": 8.41, "asymmetry": 0.0, "isotope": "17O", "quadrupole_coupling_size_MHz": 5.2, "highest_NQR_line_MHz": 1.56}, "O2": {"Vzz_1e21_V_per_m2": -10.4, "asymmetry": 0.26, "isotope": "17O", "quadrupole_coupling_size_MHz": 6.47, "highest_NQR_line_MHz": 1.91}, "O3": {"Vzz_1e21_V_per_m2": 11.2, "asymmetry": 0.23, "isotope": "17O", "quadrupole_coupling_size_MHz": 6.96, "highest_NQR_line_MHz": 2.07}}}, "structure": {"cell": {"a": 7.904, "c": 6.739}, "sites": [["Ga", "9b", 0.1299, 0.8701, 0], ["P", "3a", 0, 0, 0.5895], ["O", "3a", 0, 0, 0.8238], ["O", "9b", 0.207, 0.793, 0.772], ["O", "9b", 0.2265, 0.7735, 0.1966]], "relaxed_in": "r²SCAN", "starting_structure": "a measured one from the Crystallography Open Database"}, "ground_state": {"method": "r²SCAN", "program": "dft", "energy_above_hull_meV_per_atom": 0, "magnetic_order": "none"}, "notes_on_the_results": {"notes": ["By Löwdin's projections, Ga's p orbital along the axis of Vzz holds 0.42 electrons, and the two across it 0.39 each on average. These counts move charge from anions to cations, so they compare only between sites with like neighbours, and to about 0.03 electron. So small an imbalance says little about the gradient."]}, "run_times": {"this_property": ["r²SCAN single point with electric field gradients (11 atoms, 325 k-points): 9 s on 4 vCPUs (AMD EPYC).", "r²SCAN single point (11 atoms, 325 k-points): 11 s on 4 vCPUs (AMD EPYC).", "Together these used 80 vCPU-seconds."]}}